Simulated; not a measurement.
{"formula": "SrTiSi3O9", "space_group": "P-6c2", "property": "surface energy and band edges", "of": {"face": "(1 1 -2 0)", "termination": "O, with half a plane of Si2O6 at 0.66 Å, Si at 1.10 Å and 2 O at 1.33 Å beneath it as cut"}, "method": {"name": "r²SCAN on a slab, with HSE06 for the band edges that are marked so", "program": "dft", "known_error": "In our tests on ten faces, ionisation energies were on average 0.4 eV off in HSE06 and 0.8 in r²SCAN, and up to 1.1 and 1.7 too low (MgO), and seven faces' affinities 0.3 and 0.4 eV off on average, and up to 0.9 and 1.2; the surface energy is untested."}, "notes": ["The cut parts groups that share a corner in the crystal, and leaves the bridging O on only one of them. Such a face may bond again in a way that wasn't found, and lie much lower.", "The band edges are the crystal's own, and leave out the face's states in the gap.", "The cut isn't flat, but goes round some atoms.", "The cut breaks 3.6 Si–O (1.63 Å), 3.6 Sr–O (2.65 Å) and 3.6 Ti–O (1.95 Å) bonds per nm², besides 2.7 Sr–O (3.41 Å) contacts, for the two new faces together.", "The slab is bare and stoichiometric. A learned potential (PET-OMat) chose its cut and starting positions, from which r²SCAN relaxed it, with its middle held. A reconstruction may have been missed.", "The remaining notes are on the crystal's structure and ground state.", "In a wide-gap oxide of Ti, V, Nb, Ta, Mo or W, the gap in r²SCAN is typically 0 to 15% below the measured edge of absorption, by our tests."], "caution": "Some of these results are doubtful; see the notes after them.", "values": {"surface_energy_J_per_m2": 1.48, "ionisation_energy_eV": 9.68, "electron_affinity_eV": 6.01, "ionisation_energy_hse06_eV": 10.6, "electron_affinity_hse06_eV": 5.59, "gap_at_face_eV": 1.28, "filled_surface_states_above_valence_top_eV": 2.28, "empty_surface_states_below_conduction_bottom_eV": 0.1, "tensile_surface_stress_averaged_over_directions_N_per_m": 1.2, "outer_atoms_move_out_from_slab_middle_A": {"O": 0.96}}, "structure": {"cell": {"a": 6.515, "c": 9.82}, "sites": [["Sr", "2a", 0, 0, 0], ["Ti", "2c", "1/3", "2/3", 0], ["Si", "6k", 0.4383, 0.0429, 0.25], ["O", "6k", 0.4104, 0.2791, 0.25], ["O", "12l", 0.0978, 0.4086, 0.1124]], "relaxed_in": "r²SCAN", "starting_structure": "a guess, made by putting other elements into a known structure and scaling its cell", "slab": {"atoms": 168, "thickness_A": 19.5, "surface_cell": {"a": 9.82, "b": 11.29, "gamma": 90.0}}}, "ground_state": {"method": "r²SCAN", "program": "dft", "energy_above_hull_meV_per_atom": 8, "magnetic_order": "none"}, "notes_on_the_results": {"notes": ["Relaxing forms new Si–O bonds of 1.76 Å in place of severed ones.", "It moves O atoms by up to 2.7 Å, so the values are of a face that has rearranged, and may no longer end as it was cut.", "The face's states suggest that broken Si–O bonds are left dangling, and a face that rebonds can have a far lower energy and other band edges."]}, "run_times": {"this_property": ["The learned potential PET-OMat, first guess at the structure, which DFT may not use (28 atoms): 9 s on 4 vCPUs (AMD EPYC).", "The learned potential PET-OMat, screening and relaxations of candidate slabs, 6 runs: from 2.3 min (at most 128 atoms, 1 face) to 12 min (at most 128 atoms, 9 faces) on 16 vCPUs (Intel Xeon), summing to 31 min.", "r²SCAN single point, 23 runs: from 8 s (56 atoms, 24 k-points) to 11 min (140 atoms, 36 k-points, cell with vacuum) on 16 vCPUs, summing to 68 min.", "r²SCAN single point, 5 runs (28 atoms): from 41 s (48 k-points) to 91 s (56 k-points) on 4 vCPUs (Intel Xeon), summing to 5.0 min.", "r²SCAN relaxation in a fixed cell, 6 runs (cell with vacuum): from 79 s (84 atoms, 6 k-points, 16 steps) to 8.2 min (140 atoms, 8 k-points, 8 steps) on 16 vCPUs, summing to 18 min.", "r²SCAN single point with band energies, 3 runs (bands at 14 k-points, cell with vacuum): from 7.5 min (140 atoms, 10 k-points) to 11 min (168 atoms, 6 k-points) on 16 vCPUs (Intel Xeon), summing to 27 min.", "r²SCAN single point with band energies, 2 runs (28 atoms, bands at 1 k-point): 20 s (18 k-points) and 25 s (48 k-points) on 4 vCPUs (Intel Xeon).", "HSE06 single point with band energies (28 atoms, 18 k-points, bands at 1 k-point): 15 s on 16 vCPUs (AMD EPYC).", "HSE06 single point, 3 runs (cell with vacuum): from 2.7 min (84 atoms, 6 k-points) to 11 min (112 atoms, 6 k-points) on 16 vCPUs, summing to 21 min.", "Together these used 44 vCPU-hours.", "These runs were for 6 cuts of its faces together."]}}